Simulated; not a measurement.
{"formula": "NaFeGe2O6", "space_group": "C2/c", "property": "relaxed structure and formation energy", "method": {"name": "r²SCAN+U (U = 2.5 eV on Fe)", "program": "dft", "known_error": "On oxides and halides with a U in our tests, it missed measured formation enthalpies by 0.03 eV per atom and volumes by 1% on average. Its competing phases and elements may have used any of our builds. Put on one zero, their energies agreed within 0.13 meV per atom in nine of ten, but about one magnetic run in fifty ended in another state."}, "notes": ["A learned potential took the relaxation's first steps, and DFT finished it. No distortion of lower symmetry was looked for, except any that an order of spins or orbitals brings, so the crystal may be unstable against one.", "The hull is built from a list of measured and predicted phases of these elements, in the same method. Most of those were relaxed by a learned potential and then loosely by DFT, which in a few left the potential's cell as it was.", "The energies of the metals with a U, and of O₂, F₂ and Cl₂, each have a shift that is fitted to measured formation enthalpies.", "A label such as O1 counts that element's sites, in the structure's order.", "The formation energy is relative to bcc Na, Fe's fitted energy, diamond Ge and O₂'s fitted energy.", "Our list of phases has no other structure of this formula, so none was compared.", "Its gap is called direct or indirect in the zone of the magnetic cell, which is twice as large as the crystal's primitive cell and folds its bands.", "In our tests on oxides, the gap in r²SCAN with a U missed measured ones by 0.5 eV on average, and was about as often too wide as too narrow.", "r²SCAN+U can choose the wrong magnetic order, or give one to a crystal that really has none."], "structure": {"cell": {"a": 10.042, "b": 8.911, "c": 5.522, "beta": 107.65}, "sites": [["Na", "4e", 0, 0.1994, 0.25], ["Fe", "4e", 0, 0.5969, 0.25], ["Ge", "8f", 0.2121, 0.0938, 0.7698], ["O", "8f", 0.1053, 0.4187, 0.1308], ["O", "8f", 0.1382, 0.0078, 0.985], ["O", "8f", 0.1426, 0.2713, 0.6973]], "relaxed_in": "r²SCAN+U (U = 2.5 eV on Fe)", "before_relaxation": {"source": "a calculated one from the Materials Project", "space_group": "C2/c", "cell": {"a": 10.196, "b": 9.035, "c": 5.594, "beta": 107.81}, "sites": [["Na", "4e", 0, 0.2, 0.25], ["Fe", "4e", 0, 0.5971, 0.25], ["Ge", "8f", 0.2131, 0.093, 0.7738], ["O", "8f", 0.1051, 0.4201, 0.129], ["O", "8f", 0.1393, 0.005, 0.9854], ["O", "8f", 0.1412, 0.2692, 0.7021]]}}, "values": {"formation_energy_eV_per_atom": -1.928, "energy_above_hull_meV_per_atom": 0, "band_gap_eV": 3.07, "gap_is_direct": true, "least_direct_gap_eV": 3.07, "density_g_per_cm3": 4.52, "volume_Å3_per_atom": 11.77, "magnetic_order": "antiferromagnetic", "kind_of_order_is_decided_in_this_method": true, "net_moment_μB_per_formula_unit": 0.0, "dimensions_of_bonding": 3, "is_polar": false, "nearest_neighbours_Å": {"Ge–O": 1.73, "Fe–O": 1.94, "Na–O": 2.41}, "neighbours": {"Na": "8 O (6 at 2.41 to 2.53 and 2 at 2.87 Å)", "Fe": "6 O (2 at 1.94, 2 at 2.05 and 2 at 2.12 Å) [FeO₆ octahedron, angles 77 to 106°]", "Ge": "4 O at 1.73 to 1.77 Å [GeO₄ tetrahedron, angles 103 to 116°]", "O1": "1 Ge at 1.75 Å, 2 Fe at 2.05 and 2.12 Å and 1 Na at 2.41 Å", "O2": "2 Ge at 1.76 and 1.77 Å (132° apart) and 2 Na at 2.43 and 2.87 Å", "O3": "1 Ge at 1.73 Å, 1 Fe at 1.94 Å (Ge–O–Fe 142°) and 1 Na at 2.53 Å"}, "shortest_distances_of_other_pairs_Å": {"Na–Ge": 3.16, "Ge–Ge": 3.23, "Fe–Fe": 3.26, "Fe–Ge": 3.28, "Na–Fe": 3.3}, "lowest_mixture_of_other_formulas": [{"formula": "Na4Ge9O20", "space_group": "I4_1/a", "share_of_atoms": 0.707, "formation_energy_eV_per_atom": -1.984, "structure_is_from": "the Materials Project"}, {"formula": "Fe2O3", "space_group": "R-3c", "share_of_atoms": 0.25, "formation_energy_eV_per_atom": -1.703, "structure_is_from": "the Materials Project"}, {"formula": "Na2GeO3", "space_group": "Cmc2_1", "share_of_atoms": 0.043, "formation_energy_eV_per_atom": -2.022, "structure_is_from": "the Materials Project"}], "energy_above_that_mixture_meV_per_atom": -13}, "measured": ["The measured magnetic order is antiferromagnetic, down to about 2 K, from the magnetic susceptibility, on a single crystal, in an incommensurate cycloid, by earlier neutron diffraction (Ackermann et al., arXiv:1408.6772, 2014).", "The measured ordered moment of its Fe atoms is 4.09 μB, at 2.5 K, by neutron diffraction (quoted by Whangbo et al., arXiv:2601.08702, 2026).", "The measured Néel temperature is about 13 K, from the magnetic susceptibility, on a single crystal (Ackermann et al., arXiv:1408.6772, 2014).", "A real order can be non-collinear, or repeat over a longer distance than any of the few arrangements that are calculated.", "An ordered moment that is measured by neutrons includes the orbital part, and in an antiferromagnet is lowered by zero-point fluctuations of the spins, while a calculated one is the spin within a sphere."], "notes_on_the_results": {"notes": ["Through its 8 O, Na shares edges with 2 Na, 3 Fe and 4 Ge, and corners with 4 Ge. Through its 6 O, Fe shares edges with 3 Na and 2 Fe, and corners with 6 Ge. Through its 4 O, Ge shares edges with 2 Na, and corners with 2 Na, 3 Fe and 2 Ge (Ge–O–Ge 132°).", "The relaxed crystal is itself among the listed phases, one from the Materials Project, and the Materials Project or the COD lists a sample in its space group.", "Occupations of the d shells' natural orbitals, out of 1 for each spin, with U = 2.5 eV on Fe: Fe, majority 1.00 × 3, 0.99 × 2 and minority 0.24, 0.23, 0.10, 0.09, 0.08."]}, "run_times": {"relaxation_and_ground_state": ["r²SCAN+U single point, 6 runs (20 atoms): from 11 s (36 k-points, light settings) to 22 s (36 k-points, spin-polarised, light settings) on 4 vCPUs (AMD EPYC), summing to 1.8 min.", "r²SCAN+U single point, 12 runs (spin-polarised): from 7 s (20 atoms, 4×4×4 k-mesh, light settings) to 28 s (40 atoms, 84 k-points) on 16 vCPUs (AMD EPYC), summing to 3.0 min.", "r²SCAN+U relaxation, 2 runs (spin-polarised, 6 steps): 14 s (20 atoms, 36 k-points) and 25 s (40 atoms, 24 k-points) on 16 vCPUs (AMD EPYC).", "r²SCAN+U single point with band energies, 3 runs (40 atoms, 84 k-points, spin-polarised): from 30 s (bands at 10 k-points) to 52 s (bands at 60 k-points) on 16 vCPUs (AMD EPYC), summing to 2.0 min.", "Together these used 97 vCPU-minutes."]}}